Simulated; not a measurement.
{"formula": "Na2AgAs", "space_group": "Cmcm", "property": "surface energy and band edges", "of": {"face": "(1 0 0)", "termination": "Na, with AgAs at 1.55 Å beneath it as cut"}, "method": {"name": "r²SCAN on a slab, with HSE06 for the band edges that are marked so", "program": "dft", "known_error": "In our tests on ten faces, ionisation energies were on average 0.4 eV off in HSE06 and 0.8 in r²SCAN, and up to 1.1 and 1.7 too low (MgO), and seven faces' affinities 0.3 and 0.4 eV off on average, and up to 0.9 and 1.2; the surface energy is untested."}, "notes": ["The cut breaks 9.7 Na–As (3.03 Å) bonds per nm², for the two new faces together.", "The slab is bare and stoichiometric. A learned potential (PET-OMat) chose its cut and starting positions, from which r²SCAN relaxed it, with its middle held. A reconstruction may have been missed.", "The remaining notes are on the crystal's structure and ground state.", "A measured crystal that otherwise matches it is reported with a distortion to a lower symmetry, which the calculated one lacks."], "values": {"surface_energy_J_per_m2": 0.4, "ionisation_energy_eV": 2.8, "electron_affinity_eV": 1.77, "ionisation_energy_hse06_eV": 3.0, "electron_affinity_hse06_eV": 1.75, "gap_at_face_eV": 1.03, "tensile_surface_stress_averaged_over_directions_N_per_m": 0.5, "outer_atoms_move_out_from_slab_middle_A": {"Na": -0.21}}, "structure": {"cell": {"a": 8.776, "b": 7.395, "c": 5.595}, "sites": [["Na", "8g", 0.1765, 0.355, 0.25], ["Ag", "4a", 0, 0, 0], ["As", "4c", 0, 0.7135, 0.25]], "relaxed_in": "r²SCAN", "starting_structure": "a measured one from the Crystallography Open Database", "slab": {"atoms": 40, "thickness_A": 21.9, "surface_cell": {"a": 5.6, "b": 7.4, "gamma": 90.0}}}, "ground_state": {"method": "r²SCAN", "program": "dft", "energy_above_hull_meV_per_atom": 0, "magnetic_order": "none"}, "notes_on_the_results": {"notes": ["The remaining notes are on the crystal's structure and ground state.", "The crystal's relaxation began in space group C222_1 with 8 atoms in the primitive cell, and ended within 0.03 Å of the higher symmetry of space group Cmcm.", "At its size, the gap in r²SCAN is typically 20 to 40% too narrow, by our tests, and can be under half the real one."]}, "run_times": {"this_property": ["The learned potential PET-OMat, first guess at the structure, which DFT may not use (8 atoms): 12 s on 4 vCPUs (AMD EPYC).", "The learned potential PET-OMat, screening and relaxations of candidate slabs, 3 runs (at most 128 atoms): from 45 s (1 face) to 4.4 min (13 faces) on 16 vCPUs (AMD EPYC), summing to 6.8 min.", "r²SCAN relaxation in a fixed cell, 6 runs (cell with vacuum): from 11 s (24 atoms, 9 k-points, 4 steps) to 58 s (64 atoms, 6 k-points, 5 steps) on 16 vCPUs (AMD EPYC), summing to 2.7 min.", "r²SCAN single point, 7 runs: from 11 s (8 atoms, 72 k-points) to 48 s (24 atoms, 16 k-points, cell with vacuum) on 4 vCPUs (AMD EPYC), summing to 2.7 min.", "r²SCAN single point, 5 runs (cell with vacuum): from 16 s (40 atoms, 12 k-points) to 38 s (64 atoms, 8 k-points) on 16 vCPUs (AMD EPYC), summing to 2.0 min.", "r²SCAN single point with band energies, 3 runs (cell with vacuum): from 39 s (32 atoms, 16 k-points, bands at 28 k-points) to 2.1 min (64 atoms, 8 k-points, bands at 22 k-points) on 16 vCPUs (AMD EPYC), summing to 3.4 min.", "r²SCAN single point with band energies, 2 runs (8 atoms, bands at 1 k-point): 6 s (36 k-points) and 7 s (105 k-points) on 4 vCPUs (AMD EPYC).", "HSE06 single point with band energies (8 atoms, 105 k-points, bands at 7 k-points): 24 s on 16 vCPUs (AMD EPYC).", "HSE06 single point, 3 runs (cell with vacuum): from 43 s (24 atoms, 9 k-points) to 2.3 min (48 atoms, 6 k-points) on 16 vCPUs (AMD EPYC), summing to 3.9 min.", "Together these used 5.4 vCPU-hours.", "These runs were for 3 cuts of its faces together."]}}